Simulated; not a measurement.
{"material": "SnS on MoSe₂", "family": "stacked monolayers of unlike semiconductors", "design": {"first": "MoSe2", "second": "SnS"}, "what": "The band offsets of one monolayer on another. The barrier for an electron is the second sheet's conduction edge less the first's, and for a hole the first's valence edge less the second's. Where a sheet's two faces are of different elements, the one named last faces the other sheet. A polar sheet's free structure may be given either way up. No sheet's stability was tested. Structures are Cartesian, in Å.", "method": "Each free sheet is relaxed in r²SCAN+rVV10 within its structure type, after a rough relaxation in PBEsol. Its band edges against the vacuum are HSE06's, with r²SCAN's shift by spin–orbit coupling. A slightly strained common cell, relaxed in r²SCAN+rVV10, adds the dipole that joining makes. It stands for a twisted or incommensurate stack, on which the spacing and binding depend. The sheets' mixing of states and screening of each other are left out, as are excitons, and an alloy is one ordered cell. All is in VASP, without spin polarisation.", "check_against_measurements": {"summary": "No barrier for electrons was scored against a measurement in this family. Five between dichalcogenides of Mo, W or Pt were missed by 0.07 eV on average (Baranowski 2017, Li 2021, Catanzaro 2023, Zhao 2024, Zhang 2025). The one that was found for another sheet, from MoS₂ into BN, is converted from two measurements for holes that disagree (Xing 2020, Huberich 2026), and the calculation is 1.3 eV under their mean. The barrier for holes failed its check, mostly through doubtful measurements that it missed by up to 2.8 eV, as from WSe₂ into SnS₂ (Zribi 2019). It was 0.4 to 0.5 eV too small into BN from three dichalcogenides (Ulstrup 2019, Sushko 2020, Magorrian 2022), and 0.4 too large from MoSe₂ into PbI₂ (Xiao 2020). From WS₂ into GaS it is 0.97 eV, against 0.58 for stoichiometric GaS and 0.92 for a sulphur-poor film (Lu 2021). The least change below is a guess from those misses. No binding energy was checked.", "properties": {"barrier for electrons": {"bar": "unchecked", "least_change_taken_as_resolved": "0.6 eV"}}, "failed": {"barrier for holes": "an error in a change of 1.12 eV, against a bar of 0.35 and 1.07 for predicting no change, mostly through three doubtful measurements among nine"}}, "caution": "Some of these results are doubtful; see the notes after them.", "first": {"name": "MoSe2", "formula": "MoSe2", "structure_type": "trigonal prisms, like MoS₂", "edges_against_the_facing_vacuum_eV": {"r2SCAN": {"valence": -5.551, "conduction": -3.987}, "HSE06": {"valence": -5.744, "conduction": -3.84}, "HSE06_with_spin_orbit_shift": {"valence": -5.643, "conduction": -3.849}}, "edges_in_this_cell's_zone": ["K", "K"], "gap_eV": 1.795, "least_direct_gap_eV": 1.795, "vacuum_rise_from_far_to_facing_side_eV": 0.0, "before_relaxing": {"symbols": ["Se", "Mo", "Se"], "cell": [[3.3536, 0.0, 0.0], [-1.6768, 2.904303, 0.0], [0.0, 0.0, 17.349461]], "positions": [[-0.0, 1.936202, 7.0], [0.0, 0.0, 8.674731], [-0.0, 1.936202, 10.349461]]}, "relaxed": {"symbols": ["Se", "Mo", "Se"], "cell": [[3.307754, 0.0, 0.0], [-1.653877, 2.864599, 0.0], [0.0, 0.0, 17.318361]], "positions": [[-0.0, 1.909733, 7.0], [-0.0, 0.0, 8.65918], [-0.0, 1.909733, 10.318361]]}}, "second": {"name": "SnS", "formula": "SnS", "structure_type": "puckered, like black phosphorus", "edges_against_the_facing_vacuum_eV": {"r2SCAN": {"valence": -4.925, "conduction": -3.03}, "HSE06": {"valence": -5.128, "conduction": -2.912}, "HSE06_with_spin_orbit_shift": {"valence": -5.123, "conduction": -2.997}}, "edges_in_this_cell's_zone": ["0.56 Å⁻¹ from Γ", "0.66 Å⁻¹ from Γ"], "gap_eV": 2.126, "least_direct_gap_eV": 2.324, "vacuum_rise_from_far_to_facing_side_eV": -0.0, "before_relaxing": {"symbols": ["Sn", "S", "Sn", "S"], "cell": [[4.026, 0.0, 0.0], [0.0, 4.4408, 0.0], [0.0, 0.0, 16.5864]], "positions": [[0.0, 0.177632, 9.5864], [2.013, 2.042768, 9.5864], [2.013, 2.398032, 7.0], [0.0, -0.177632, 7.0]]}, "relaxed": {"symbols": ["Sn", "S", "Sn", "S"], "cell": [[3.966142, 0.0, 0.0], [0.0, 4.347258, 0.0], [0.0, 0.0, 16.953471]], "positions": [[0.0, 0.215361, 9.953471], [1.983071, 1.958268, 9.53263], [1.983071, 2.38899, 7.0], [0.0, 4.131897, 7.420841]]}}, "alignment": "type II, with electrons in MoSe₂ and holes in SnS, 1.35 eV apart", "barriers_from_first_into_second_eV": {"electron": 0.775, "hole": -0.444}, "stack": {"principal_strains": [[0.013, -0.0073], [0.0074, -0.0125]], "spacing_A": 3.367, "rigid_binding_meV_per_A2": 19.64, "rise_of_second_sheet_by_the_dipole_eV": -0.076, "before_relaxing": {"symbols": ["Se", "Mo", "Se", "Se", "Mo", "Se", "Se", "Mo", "Se", "Se", "Mo", "Se", "Se", "Mo", "Se", "Se", "Mo", "Se", "Se", "Mo", "Se", "Se", "Mo", "Se", "Se", "Mo", "Se", "Se", "Mo", "Se", "Se", "Mo", "Se", "Se", "Mo", "Se", "Se", "Mo", "Se", "Se", "Mo", "Se", "Se", "Mo", "Se", "Se", "Mo", "Se", "Se", "Mo", "Se", "Se", "Mo", "Se", "Sn", "S", "Sn", "S", "Sn", "S", "Sn", "S", "Sn", "S", "Sn", "S", "Sn", "S", "Sn", "S", "Sn", "S", "Sn", "S", "Sn", "S", "Sn", "S", "Sn", "S", "Sn", "S", "Sn", "S", "Sn", "S", "Sn", "S", "Sn", "S", "Sn", "S", "Sn", "S"], "cell": [[11.848034, 0.0, 0.0], [-1.7163, 14.476866, 0.0], [0.0, 0.0, 24.087832]], "positions": [[9.14542, 4.289441, 7.0], [10.52236, 5.629892, 8.65918], [9.14542, 4.289441, 10.318361], [8.210372, 1.07236, 7.0], [9.587312, 2.412811, 8.65918], [8.210372, 1.07236, 10.318361], [7.819746, 9.919334, 7.0], [9.196686, 11.259784, 8.65918], [7.819746, 9.919334, 10.318361], [6.884698, 6.702252, 7.0], [8.261638, 8.042703, 8.65918], [6.884698, 6.702252, 10.318361], [5.949649, 3.485171, 7.0], [7.326589, 4.825622, 8.65918], [5.949649, 3.485171, 10.318361], [5.014601, 0.26809, 7.0], [6.391541, 1.608541, 8.65918], [5.014601, 0.26809, 10.318361], [5.559024, 12.332145, 7.0], [6.935963, 13.672595, 8.65918], [5.559024, 12.332145, 10.318361], [4.623975, 9.115063, 7.0], [6.000915, 10.455514, 8.65918], [4.623975, 9.115063, 10.318361], [3.688927, 5.897982, 7.0], [5.065867, 7.238433, 8.65918], [3.688927, 5.897982, 10.318361], [2.753879, 2.680901, 7.0], [4.130819, 4.021352, 8.65918], [2.753879, 2.680901, 10.318361], [0.102531, 13.940685, 7.0], [3.195771, 0.80427, 8.65918], [0.102531, 13.940685, 10.318361], [2.363253, 11.527874, 7.0], [3.740193, 12.868325, 8.65918], [2.363253, 11.527874, 10.318361], [1.428205, 8.310793, 7.0], [2.805145, 9.651244, 8.65918], [1.428205, 8.310793, 10.318361], [0.493157, 5.093712, 7.0], [1.870096, 6.434162, 8.65918], [0.493157, 5.093712, 10.318361], [11.406142, 1.87663, 7.0], [0.935048, 3.217081, 8.65918], [11.406142, 1.87663, 10.318361], [8.754794, 13.136415, 7.0], [0.0, 0.0, 8.65918], [8.754794, 13.136415, 10.318361], [-0.832517, 10.723604, 7.0], [0.544422, 12.064055, 8.65918], [-0.832517, 10.723604, 10.318361], [10.080468, 7.506523, 7.0], [-0.390626, 8.846973, 8.65918], [10.080468, 7.506523, 10.318361], [9.286088, 2.921938, 14.134361], [6.642237, 3.208808, 14.555202], [6.32408, 2.921938, 17.087832], [6.393096, 0.313435, 16.666991], [4.358638, 14.50343, 14.134361], [3.431087, 0.313435, 14.555202], [1.39663, 14.50343, 17.087832], [1.465646, 11.894928, 16.666991], [9.784372, 8.712684, 14.134361], [7.140521, 8.999555, 14.555202], [6.822363, 8.712684, 17.087832], [6.891379, 6.104182, 16.666991], [6.573222, 5.817311, 14.134361], [3.929371, 6.104182, 14.555202], [3.611213, 5.817311, 17.087832], [3.680229, 3.208808, 16.666991], [3.362071, 2.921938, 14.134361], [0.71822, 3.208808, 14.555202], [0.400063, 2.921938, 17.087832], [0.469079, 0.313435, 16.666991], [10.282655, 14.50343, 14.134361], [9.355104, 0.313435, 14.555202], [7.320647, 14.50343, 17.087832], [7.389663, 11.894928, 16.666991], [7.071505, 11.608057, 14.134361], [4.427654, 11.894928, 14.555202], [4.109497, 11.608057, 17.087832], [4.178512, 8.999555, 16.666991], [3.860355, 8.712684, 14.134361], [1.216504, 8.999555, 14.555202], [0.898346, 8.712684, 17.087832], [0.967362, 6.104182, 16.666991], [0.649205, 5.817311, 14.134361], [9.853388, 6.104182, 14.555202], [9.53523, 5.817311, 17.087832], [9.604246, 3.208808, 16.666991], [1.147488, 11.608057, 14.134361], [10.351671, 11.894928, 14.555202], [10.033513, 11.608057, 17.087832], [10.102529, 8.999555, 16.666991]]}, "relaxed": {"symbols": ["Se", "Mo", "Se", "Se", "Mo", "Se", "Se", "Mo", "Se", "Se", "Mo", "Se", "Se", "Mo", "Se", "Se", "Mo", "Se", "Se", "Mo", "Se", "Se", "Mo", "Se", "Se", "Mo", "Se", "Se", "Mo", "Se", "Se", "Mo", "Se", "Se", "Mo", "Se", "Se", "Mo", "Se", "Se", "Mo", "Se", "Se", "Mo", "Se", "Se", "Mo", "Se", "Se", "Mo", "Se", "Se", "Mo", "Se", "Sn", "S", "Sn", "S", "Sn", "S", "Sn", "S", "Sn", "S", "Sn", "S", "Sn", "S", "Sn", "S", "Sn", "S", "Sn", "S", "Sn", "S", "Sn", "S", "Sn", "S", "Sn", "S", "Sn", "S", "Sn", "S", "Sn", "S", "Sn", "S", "Sn", "S", "Sn", "S"], "cell": [[11.848034, 0.0, 0.0], [-1.7163, 14.476866, 0.0], [0.0, 0.0, 23.642329]], "positions": [[9.139214, 4.284299, 7.008893], [10.514135, 5.630479, 8.65264], [9.142494, 4.302256, 10.323247], [8.210068, 1.0712, 7.025075], [9.577362, 2.418228, 8.676181], [8.20922, 1.079837, 10.344997], [7.833555, 9.931162, 7.010223], [9.198727, 11.265135, 8.685209], [7.82371, 9.917013, 10.328172], [6.887756, 6.704089, 7.004786], [8.262412, 8.051881, 8.656996], [6.889374, 6.71748, 10.309089], [5.948219, 3.483326, 7.019579], [7.31717, 4.833522, 8.667354], [5.944969, 3.491771, 10.337587], [5.020326, 0.271149, 7.009823], [6.384303, 1.613428, 8.679669], [5.002906, 0.265511, 10.317559], [5.570709, 12.343664, 7.012135], [6.934346, 13.679861, 8.68603], [5.557461, 12.332451, 10.328438], [4.630291, 9.117564, 7.004583], [6.005147, 10.465727, 8.660287], [4.64005, 9.119161, 10.30728], [3.688657, 5.892329, 7.013244], [5.06142, 7.24204, 8.659889], [3.689173, 5.896191, 10.331273], [2.75436, 2.67712, 7.002969], [4.120818, 4.020952, 8.671358], [2.738218, 2.66966, 10.305219], [0.097265, 13.930186, 7.01413], [3.184896, 0.800006, 8.656546], [0.110785, 13.93588, 10.334908], [2.367231, 11.525424, 7.010575], [3.738978, 12.872046, 8.662291], [2.37944, 11.522217, 10.321367], [1.430754, 8.307159, 7.014695], [2.806032, 9.650067, 8.664569], [1.437186, 8.30376, 10.33437], [0.495302, 5.092803, 7.0], [1.864389, 6.432452, 8.668723], [0.487629, 5.078435, 10.305127], [11.394962, 1.864698, 7.012181], [0.920349, 3.211408, 8.650286], [11.405578, 1.880699, 10.334787], [8.757796, 13.136121, 7.028939], [11.843596, 0.001158, 8.680256], [8.761693, 13.139101, 10.348098], [-0.828268, 10.722922, 7.024762], [0.545669, 12.062385, 8.675356], [-0.819945, 10.719285, 10.343026], [10.089572, 7.512167, 7.005867], [-0.390027, 8.847848, 8.676556], [10.082877, 7.495783, 10.317052], [9.288699, 2.920315, 13.680599], [6.652248, 3.163244, 14.088193], [6.325125, 2.934878, 16.634943], [6.397821, 0.284978, 16.242118], [6.092054, 0.049419, 13.689364], [3.443279, 0.298377, 14.04789], [3.115358, 0.054612, 16.604294], [1.461524, 11.883682, 16.233196], [9.778303, 8.742362, 13.683612], [7.128121, 8.961853, 14.056322], [6.824438, 8.736575, 16.612518], [6.903115, 6.080487, 16.250974], [6.572214, 5.817267, 13.715926], [3.930885, 6.07728, 14.099108], [3.609019, 5.835884, 16.642329], [3.690102, 3.185844, 16.261059], [3.389129, 2.963914, 13.707051], [0.735613, 3.203183, 14.044335], [0.406678, 2.946123, 16.600249], [0.480722, 0.30034, 16.210888], [0.142465, 0.045592, 13.667819], [9.353887, 0.27222, 14.072674], [9.03386, 0.041629, 16.62334], [7.382307, 11.869893, 16.223083], [7.062335, 11.622872, 13.673722], [4.416174, 11.861723, 14.057936], [4.103496, 11.633884, 16.612099], [4.182599, 8.981529, 16.256539], [3.840288, 8.732558, 13.720875], [1.196674, 8.98794, 14.088628], [0.892945, 8.737371, 16.633841], [0.973105, 6.087609, 16.255442], [0.665466, 5.865053, 13.702902], [9.859282, 6.082351, 14.048968], [9.541054, 5.837555, 16.605555], [9.619259, 3.186974, 16.222445], [1.115866, 11.638748, 13.692729], [10.326528, 11.873684, 14.072271], [10.019668, 11.626959, 16.621782], [10.100251, 8.981905, 16.233286]]}}, "notes_on_the_results": {"warnings": ["One barrier is too near zero for this method to settle the type of alignment."]}, "run_times": ["r²SCAN+rVV10 relaxation of a free sheet in VASP, on 10×10 k-points (3 atoms): 293 s on 16 vCPUs (Intel Xeon).", "r²SCAN and HSE06 bands of a free sheet in VASP, on 18×18 k-points (3 atoms): 258 s on 16 vCPUs (Intel Xeon).", "r²SCAN bands of a free sheet with spin–orbit coupling in VASP, on 36×36 k-points, 2 runs (3 to 4 atoms): 449 to 2,094 s each on 16 vCPUs (AMD EPYC, Intel Xeon).", "r²SCAN+rVV10 relaxation of a free sheet in VASP, on 8×8 k-points (4 atoms): 1,563 s on 16 vCPUs (AMD EPYC).", "r²SCAN and HSE06 bands of a free sheet in VASP, on 12×12 k-points (4 atoms): 526 s on 16 vCPUs (AMD EPYC).", "r²SCAN+rVV10 search for the stack's spacing in VASP, on 2×2 k-points (94 atoms): 2,370 s on 60 vCPUs (Intel Xeon).", "r²SCAN+rVV10 relaxation of the stack in VASP, on 2×2 k-points, 2 runs (94 atoms): 2,178 to 3,225 s each on 60 vCPUs (AMD EPYC, Intel Xeon).", "r²SCAN+rVV10 energy and dipole of the stack in VASP, on 2×2 k-points (94 atoms): 1,070 s on 60 vCPUs (AMD EPYC).", "r²SCAN+rVV10 energy and dipole of the stack's lower sheet in VASP, on 2×2 k-points (54 atoms): 1,076 s on 60 vCPUs (AMD EPYC).", "r²SCAN+rVV10 energy and dipole of the stack's upper sheet in VASP, on 2×2 k-points (40 atoms): 411 s on 60 vCPUs (Intel Xeon)."]}